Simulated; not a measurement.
{"formula": "CaYV2O6", "space_group": "Pc", "property": "relaxed structure and formation energy", "method": {"name": "r²SCAN+U (U = 1 eV on V)", "program": "dft", "known_error": "On oxides and halides with a U in our tests, it missed measured formation enthalpies by 0.03 eV per atom and volumes by 1% on average. Its competing phases and elements may have used any of our builds. Put on one zero, their energies agreed within 0.13 meV per atom in nine of ten, but about one magnetic run in fifty ended in another state."}, "notes": ["The hull is built from a list of measured and predicted phases of these elements, in the same method. Most of those were relaxed by a learned potential and then loosely by DFT, which in a few left the potential's cell as it was.", "The energies of the metals with a U, and of O₂, F₂ and Cl₂, each have a shift that is fitted to measured formation enthalpies.", "A label such as V1 counts that element's sites, in the structure's order.", "The formation energy is relative to fcc Ca, hcp Y (ferromagnetic in r²SCAN, unlike the real metal; the moments lower that metal by about 40 meV per Y atom), V's fitted energy and O₂'s fitted energy.", "In our tests on oxides, the gap in r²SCAN with a U missed measured ones by 0.5 eV on average, and was about as often too wide as too narrow.", "r²SCAN+U can choose the wrong magnetic order, or give one to a crystal that really has none."], "caution": "Some of these results are doubtful; see the notes after them.", "values": {"formation_energy_eV_per_atom": -3.122, "energy_above_hull_meV_per_atom": 6, "band_gap_eV": 0.73, "gap_is_direct": false, "least_direct_gap_eV": 0.81, "density_g_per_cm3": 4.93, "volume_Å3_per_atom": 11.01, "magnetic_order": "antiferromagnetic", "kind_of_order_is_decided_in_this_method": true, "net_moment_μB_per_formula_unit": 0.0, "dimensions_of_bonding": 3, "is_polar": true, "nearest_neighbours_Å": {"V–O": 1.87, "Y–O": 2.22, "Ca–O": 2.29}, "neighbours": {"Ca": "8 O at 2.29 to 2.66 Å [1 more O at 3.06 Å]", "Y": "8 O at 2.22 to 2.64 Å [1 more O at 3.14 Å]", "V1": "6 O at 1.87 to 1.99 Å [VO₆ octahedron]", "V2": "6 O at 1.96 to 2.07 Å [VO₆ octahedron, angles 87 to 94°]", "O1 and O3": "2 V at 1.87 to 2.06 Å (147 to 148° apart), 1 Y at 2.30 to 2.31 Å and 2 Ca at 2.56 to 2.66 Å", "O2 and O6": "2 V at 1.88 to 2.07 Å (151 to 153° apart), 1 Ca at 2.34 to 2.36 Å and 2 Y at 2.48 to 2.64 Å", "O4 and O5": "2 V at 1.96 to 1.99 Å (148 to 151° apart), 1 Y at 2.22 to 2.28 Å and 1 Ca at 2.29 to 2.38 Å"}, "shortest_distances_of_other_pairs_Å": {"Y–V": 3.07, "Ca–V": 3.08, "Ca–Y": 3.68, "V–V": 3.78}, "lowest_mixture_of_other_formulas": [{"formula": "Ca3YV4O12", "space_group": "P1", "share_of_atoms": 0.667, "formation_energy_eV_per_atom": -3.04, "structure_is_by_analogy": true}, {"formula": "YVO3", "space_group": "Pnma", "share_of_atoms": 0.333, "formation_energy_eV_per_atom": -3.285}], "energy_above_that_mixture_meV_per_atom": -1}, "structure": {"cell": {"a": 5.266, "b": 5.505, "c": 9.222, "beta": 124.51}, "sites": [["Ca", "2a", 0, 0.1959, 0], ["Y", "2a", 0.4748, 0.3154, 0.4988], ["V", "2a", 0.2383, 0.2458, 0.7497], ["V", "2a", 0.7383, 0.2465, 0.2491], ["O", "2a", 0.0943, 0.0535, 0.3006], ["O", "2a", 0.3959, 0.4566, 0.202], ["O", "2a", 0.4809, 0.0632, 0.7007], ["O", "2a", 0.573, 0.2805, 0.999], ["O", "2a", 0.8857, 0.2219, 0.4989], ["O", "2a", 0.9972, 0.4462, 0.7916]], "relaxed_in": "r²SCAN+U (U = 1 eV on V)", "before_relaxation": {"source": "a guess, made by putting other elements into another crystal's structure, and relaxing or resizing it with learned potentials", "space_group": "Pc", "cell": {"a": 5.283, "b": 5.511, "c": 9.164, "beta": 124.67}, "sites": [["Ca", "2a", 0, 0.1975, 0], ["Y", "2a", 0.4706, 0.3128, 0.4982], ["V", "2a", 0.2376, 0.2462, 0.7497], ["V", "2a", 0.7374, 0.2464, 0.2488], ["O", "2a", 0.0882, 0.0549, 0.2987], ["O", "2a", 0.4019, 0.4566, 0.2059], ["O", "2a", 0.4869, 0.0549, 0.6991], ["O", "2a", 0.5673, 0.2775, 0.9995], ["O", "2a", 0.8849, 0.222, 0.499], ["O", "2a", 0.9904, 0.4567, 0.7929]]}}, "notes_on_the_results": {"notes": ["DFT reaches this structure both by itself and after a learned potential has taken the relaxation's first steps. No distortion of lower symmetry was looked for, except any that an order of spins or orbitals brings, so the crystal may be unstable against one.", "The crystal's structure is within 0.1 Å of space group Pmn2_1.", "Through its 8 O, Ca shares faces with 2 V, edges with 4 Y and 4 V, and corners with 4 Ca, 2 Y and 2 V. Through its 8 O, Y shares faces with 2 V, edges with 4 Ca and 4 V, and corners with 2 Ca, 4 Y and 2 V. Through its 6 O, each V shares faces with 1 Ca and 1 Y, edges with 2 Ca and 2 Y, and corners with 1 Ca, 1 Y and 6 V (V–O–V 147 to 153°).", "The crystal lies 6 meV per atom above another structure of this formula, one built by analogy with a form of CaNdMn₂O₆, in space group P2_1. That structure has a formation energy of −3.128 eV per atom and 11.0 Å³ per atom, and is listed with 20 atoms in its primitive cell. On its own mesh of k-points, that structure's gap is 0.6 eV in r²SCAN+U (a full calculation may find another magnetic order, and a gap that differs by about 1 eV).", "Occupations of the d shells' natural orbitals, out of 1 for each spin, with U = 1 eV on V: V1, majority 0.97, 0.36, 0.30, 0.28, 0.26 and minority 0.30, 0.27, 0.17, 0.16, 0.12; V2, majority 0.95, 0.91, 0.29, 0.22, 0.18 and minority 0.24, 0.20, 0.13, 0.10, 0.08.", "The electrons with a U may settle in several states, and this is the lowest that a search found in this cell.", "The band gap is indirect, from the zone-boundary point k = (0.5, 0.5, 0) to the zone-boundary point k = (0, 0.5, 0). The least direct gap lies at the zone-boundary point k = (0, 0.5, 0). Here k is in the reciprocal axes of the conventional cell."]}, "run_times": {"relaxation_and_ground_state": ["The learned potential PET-OMat, first guess at the structure, which DFT may not use (20 atoms): 15 s on 4 vCPUs (AMD EPYC).", "r²SCAN+U single point, 7 runs (20 atoms): from 18 s (24 k-points, spin-polarised, light settings) to 45 s (48 k-points, spin-polarised) on 4 vCPUs (AMD EPYC), summing to 3.8 min.", "r²SCAN+U single point, 22 runs (spin-polarised): from 15 s (20 atoms, 90 k-points, light settings) to 45 s (20 atoms, 192 k-points) on 16 vCPUs (AMD EPYC), summing to 12 min.", "r²SCAN+U search for the lowest filling of the orbitals, 3 runs (20 atoms, 12 k-points, spin-polarised, light settings): 29 s to 5.3 min each on 4 vCPUs (AMD EPYC), summing to 10 min.", "r²SCAN+U relaxation, 6 runs (spin-polarised): from 40 s (20 atoms, 48 k-points, 9 steps) to 99 s (40 atoms, 48 k-points, 9 steps) on 16 vCPUs (AMD EPYC), summing to 6.8 min.", "r²SCAN+U single point with band energies, 5 runs (20 atoms, 200 k-points, spin-polarised): from 51 s (bands at 32 k-points) to 2.0 min (bands at 296 k-points) on 16 vCPUs (AMD EPYC), summing to 5.5 min.", "Together these used 7.3 vCPU-hours."]}}